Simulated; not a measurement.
{"series": "Capture at the (+3/+2) level of N_O in Hf₀.₅Zr₀.₅O₂ in hafnia's polar orthorhombic form, with Hf and Zr in alternate (001) planes, alone and with a neighbouring defect", "what_changes": "the neighbour", "about": "These values are gathered from the members' own records, and the series may have further members that aren't given here. A pair of members is compared in the methods that have both. The methods disagree on it if two put it in opposite orders, each by more than any stated margin, and it's otherwise too close to tell if one is within that margin. Signs are counted likewise. A percentage is null where the mean size is within the margin. Agreement between methods doesn't show that they're right.", "quantities": [{"quantity": "the level above the valence band, in eV", "methods_and_checks": ["DFT, in supercells of 120 to 224 sites, with the screened hybrid HSE06, r²SCAN with 1/ε∞ of exact exchange (DD-r²SCAN), the middle-range hybrid HISS and plain r²SCAN. Each has its own band edges and its own curves, along the line between the two charges' minima. A small v is a vacancy. HSE06's levels passed their lab check, missing 55 measured ones, mostly in Si, Ge and GaN, by 0.13 eV on average (10% of the gap), while HISS's and r²SCAN's failed it. HSE06's differences within a host missed by 0.14 eV, nearly their own mean size, its only three in oxides were about 0.4 eV too shallow, and no gate oxide or silicon nitride was checked."], "members": [{"member": "N_O", "note": "Its own record has further notes. In N_O(+3), N has left its site.", "DD-r²SCAN": 1.89, "HISS": 2.21, "r²SCAN": 0.82}, {"member": "N_O–N_O", "note": "It lies on site 2 of O's 4 kinds (2 Hf and 1 Zr at a mean 2.11 Å in the crystal) and site 3 of O's 4 kinds (2 Hf and 2 Zr at a mean 2.19 Å in the crystal). Its own record has further notes. In N_O–N_O(+3), N has left its site. In N_O–N_O(+2), N has left its site.", "HSE06": 2.06, "DD-r²SCAN": 2.45, "HISS": 2.64, "r²SCAN": 1.32}, {"member": "Mg_Hf–N_O", "note": "It lies on site 2 of O's 4 kinds (2 Hf and 1 Zr at a mean 2.11 Å in the crystal). Its own record has further notes. In Mg_Hf–N_O(+3), N has left its site. In Mg_Hf–N_O(+2), N has left its site.", "HSE06": 1.33, "DD-r²SCAN": 1.52, "HISS": 1.7, "r²SCAN": 0.55}, {"member": "Al_Hf–N_O", "note": "It lies on site 2 of O's 4 kinds (2 Hf and 1 Zr at a mean 2.11 Å in the crystal). +2 is never the stable charge. Its own record has further notes. In Al_Hf–N_O(+2), N has left its site.", "HSE06": 2.14, "DD-r²SCAN": 2.47, "HISS": 2.69, "r²SCAN": 1.28}, {"member": "Al_Zr–N_O", "note": "It lies on site 1 of O's 4 kinds (1 Hf and 2 Zr at a mean 2.11 Å in the crystal). +2 is never the stable charge. Its own record has further notes. In Al_Zr–N_O(+2), N has left its site.", "HSE06": 2.07, "DD-r²SCAN": 2.41, "HISS": 2.63}, {"member": "N_O–Sc_Hf", "note": "It lies on site 2 of O's 4 kinds (2 Hf and 1 Zr at a mean 2.11 Å in the crystal). Its own record has further notes. In N_O–Sc_Hf(+3), N has left its site. In N_O–Sc_Hf(+2), N has left its site.", "HISS": 2.16, "r²SCAN": 0.82}, {"member": "N_O–Y_Zr", "note": "It lies on site 1 of O's 4 kinds (1 Hf and 2 Zr at a mean 2.11 Å in the crystal). Its own record has further notes. In N_O–Y_Zr(+3), N has left its site. In N_O–Y_Zr(+2), N has left its site.", "HSE06": 1.45, "DD-r²SCAN": 1.8, "HISS": 1.95, "r²SCAN": 0.69}, {"member": "La_Hf–N_O", "note": "It lies on site 4 of O's 4 kinds (2 Hf and 2 Zr at a mean 2.19 Å in the crystal). +3 is never the stable charge. Its own record has further notes. In La_Hf–N_O(+3), N has left its site. In La_Hf–N_O(+2), N has left its site.", "HSE06": 1.18, "DD-r²SCAN": 1.53, "HISS": 1.68, "r²SCAN": 0.44}, {"member": "La_Zr–N_O", "note": "It lies on site 3 of O's 4 kinds (2 Hf and 2 Zr at a mean 2.19 Å in the crystal). +3 is never the stable charge. Its own record has further notes. In La_Zr–N_O(+3), N has left its site. In La_Zr–N_O(+2), N has left its site.", "DD-r²SCAN": 1.65, "HISS": 1.8, "r²SCAN": 0.55}, {"member": "N_O–W_Hf", "note": "It lies on site 2 of O's 4 kinds (2 Hf and 1 Zr at a mean 2.11 Å in the crystal). +2 is never the stable charge. Its own record has further notes. In N_O–W_Hf(+3), N has left its site.", "HSE06": 1.8, "DD-r²SCAN": 1.93, "HISS": 2.26, "r²SCAN": 0.75}]}, {"quantity": "the mean of the two charges' relaxation energies, in eV", "methods_and_checks": ["DFT, in supercells of 120 to 224 sites, with the screened hybrid HSE06, r²SCAN with 1/ε∞ of exact exchange (DD-r²SCAN), the middle-range hybrid HISS and plain r²SCAN. Each has its own band edges and its own curves, along the line between the two charges' minima. A small v is a vacancy. These missed their lab check: 20 in HSE06, mostly in GaN, were too large by 0.17 eV on average (53% of their mean), as an offset and not a factor, though changes within a host were good to 28%."], "members": [{"member": "N_O", "note": "Its own record has further notes. In N_O(+3), N has left its site. r²SCAN's rests on an extended curve.", "HSE06": 2.95, "DD-r²SCAN": 3.08, "HISS": 3.29, "r²SCAN": 2.61}, {"member": "N_O–N_O", "note": "It lies on site 2 of O's 4 kinds (2 Hf and 1 Zr at a mean 2.11 Å in the crystal) and site 3 of O's 4 kinds (2 Hf and 2 Zr at a mean 2.19 Å in the crystal). Its own record has further notes. In N_O–N_O(+3), N has left its site. In N_O–N_O(+2), N has left its site.", "HSE06": 1.33, "DD-r²SCAN": 1.38, "HISS": 1.46, "r²SCAN": 1.2}, {"member": "Mg_Hf–N_O", "note": "It lies on site 2 of O's 4 kinds (2 Hf and 1 Zr at a mean 2.11 Å in the crystal). Its own record has further notes. In Mg_Hf–N_O(+3), N has left its site. In Mg_Hf–N_O(+2), N has left its site.", "HSE06": 1.47, "DD-r²SCAN": 1.51, "HISS": 1.61}, {"member": "Al_Hf–N_O", "note": "It lies on site 2 of O's 4 kinds (2 Hf and 1 Zr at a mean 2.11 Å in the crystal). +2 is never the stable charge. Its own record has further notes. In Al_Hf–N_O(+2), N has left its site.", "DD-r²SCAN": 1.61, "HISS": 1.68, "r²SCAN": 1.43}, {"member": "Al_Zr–N_O", "note": "It lies on site 1 of O's 4 kinds (1 Hf and 2 Zr at a mean 2.11 Å in the crystal). +2 is never the stable charge. Its own record has further notes. In Al_Zr–N_O(+2), N has left its site.", "DD-r²SCAN": 1.64, "HISS": 1.69, "r²SCAN": 1.45}, {"member": "N_O–Sc_Hf", "note": "It lies on site 2 of O's 4 kinds (2 Hf and 1 Zr at a mean 2.11 Å in the crystal). Its own record has further notes. In N_O–Sc_Hf(+3), N has left its site. In N_O–Sc_Hf(+2), N has left its site. r²SCAN's rests on an extended curve.", "HSE06": 1.45, "DD-r²SCAN": 1.5, "r²SCAN": 1.29}, {"member": "N_O–Y_Zr", "note": "It lies on site 1 of O's 4 kinds (1 Hf and 2 Zr at a mean 2.11 Å in the crystal). Its own record has further notes. In N_O–Y_Zr(+3), N has left its site. In N_O–Y_Zr(+2), N has left its site. r²SCAN's rests on an extended curve.", "HSE06": 1.45, "DD-r²SCAN": 1.5, "HISS": 1.56, "r²SCAN": 1.31}, {"member": "La_Hf–N_O", "note": "It lies on site 4 of O's 4 kinds (2 Hf and 2 Zr at a mean 2.19 Å in the crystal). +3 is never the stable charge. Its own record has further notes. In La_Hf–N_O(+3), N has left its site. In La_Hf–N_O(+2), N has left its site. r²SCAN's rests on an extended curve.", "HSE06": 1.31, "DD-r²SCAN": 1.37, "HISS": 1.48, "r²SCAN": 1.11}, {"member": "La_Zr–N_O", "note": "It lies on site 3 of O's 4 kinds (2 Hf and 2 Zr at a mean 2.19 Å in the crystal). +3 is never the stable charge. Its own record has further notes. In La_Zr–N_O(+3), N has left its site. In La_Zr–N_O(+2), N has left its site. r²SCAN's rests on an extended curve.", "HSE06": 1.49, "DD-r²SCAN": 1.55, "HISS": 1.64, "r²SCAN": 1.29}, {"member": "N_O–W_Hf", "note": "It lies on site 2 of O's 4 kinds (2 Hf and 1 Zr at a mean 2.11 Å in the crystal). +2 is never the stable charge. Its own record has further notes. In N_O–W_Hf(+3), N has left its site. In r²SCAN the relaxation energy of N_O–W_Hf(+3) is from a calculated point that the curves leave out, where the carrier has partly spread.", "HSE06": 2.46, "DD-r²SCAN": 2.55, "HISS": 2.67}]}, {"quantity": "the classical barrier to capturing an electron, in eV, where the level is in the gap and the curves give one under 2.5", "methods_and_checks": ["DFT, in supercells of 120 to 224 sites, with the screened hybrid HSE06, r²SCAN with 1/ε∞ of exact exchange (DD-r²SCAN), the middle-range hybrid HISS and plain r²SCAN. Each has its own band edges and its own curves, along the line between the two charges' minima. A small v is a vacancy. These missed their lab check: half of 16 in HSE06 were 0.12 to 2.3 eV where the measured activation energy is under 0.09, so a high one doesn't show that the real capture is slow."], "members": [{"member": "N_O", "note": "Its own record has further notes. In N_O(+3), N has left its site. HSE06's, DD-r²SCAN's, HISS's and r²SCAN's rest on an extended curve.", "HSE06": 0.0, "DD-r²SCAN": 0.0, "HISS": 0.01, "r²SCAN": 0.0}, {"member": "N_O–N_O", "note": "It lies on site 2 of O's 4 kinds (2 Hf and 1 Zr at a mean 2.11 Å in the crystal) and site 3 of O's 4 kinds (2 Hf and 2 Zr at a mean 2.19 Å in the crystal). Its own record has further notes. In N_O–N_O(+3), N has left its site. In N_O–N_O(+2), N has left its site."}, {"member": "Mg_Hf–N_O", "note": "It lies on site 2 of O's 4 kinds (2 Hf and 1 Zr at a mean 2.11 Å in the crystal). Its own record has further notes. In Mg_Hf–N_O(+3), N has left its site. In Mg_Hf–N_O(+2), N has left its site. DD-r²SCAN's and r²SCAN's rest on an extended curve."}, {"member": "Al_Hf–N_O", "note": "It lies on site 2 of O's 4 kinds (2 Hf and 1 Zr at a mean 2.11 Å in the crystal). +2 is never the stable charge. Its own record has further notes. In Al_Hf–N_O(+2), N has left its site."}, {"member": "Al_Zr–N_O", "note": "It lies on site 1 of O's 4 kinds (1 Hf and 2 Zr at a mean 2.11 Å in the crystal). +2 is never the stable charge. Its own record has further notes. In Al_Zr–N_O(+2), N has left its site."}, {"member": "N_O–Sc_Hf", "note": "It lies on site 2 of O's 4 kinds (2 Hf and 1 Zr at a mean 2.11 Å in the crystal). Its own record has further notes. In N_O–Sc_Hf(+3), N has left its site. In N_O–Sc_Hf(+2), N has left its site."}, {"member": "N_O–Y_Zr", "note": "It lies on site 1 of O's 4 kinds (1 Hf and 2 Zr at a mean 2.11 Å in the crystal). Its own record has further notes. In N_O–Y_Zr(+3), N has left its site. In N_O–Y_Zr(+2), N has left its site."}, {"member": "La_Hf–N_O", "note": "It lies on site 4 of O's 4 kinds (2 Hf and 2 Zr at a mean 2.19 Å in the crystal). +3 is never the stable charge. Its own record has further notes. In La_Hf–N_O(+3), N has left its site. In La_Hf–N_O(+2), N has left its site."}, {"member": "La_Zr–N_O", "note": "It lies on site 3 of O's 4 kinds (2 Hf and 2 Zr at a mean 2.19 Å in the crystal). +3 is never the stable charge. Its own record has further notes. In La_Zr–N_O(+3), N has left its site. In La_Zr–N_O(+2), N has left its site. HSE06's, DD-r²SCAN's, HISS's and r²SCAN's rest on an extended curve."}, {"member": "N_O–W_Hf", "note": "It lies on site 2 of O's 4 kinds (2 Hf and 1 Zr at a mean 2.11 Å in the crystal). +2 is never the stable charge. Its own record has further notes. In N_O–W_Hf(+3), N has left its site. In HSE06 and r²SCAN the carrier moves to other atoms on the way to the conduction band, and the curves follow it."}]}, {"quantity": "the classical barrier to capturing a hole, in eV, where the level is in the gap and the curves give one under 2.5", "methods_and_checks": ["DFT, in supercells of 120 to 224 sites, with the screened hybrid HSE06, r²SCAN with 1/ε∞ of exact exchange (DD-r²SCAN), the middle-range hybrid HISS and plain r²SCAN. Each has its own band edges and its own curves, along the line between the two charges' minima. A small v is a vacancy. These missed their lab check: half of 16 in HSE06 were 0.12 to 2.3 eV where the measured activation energy is under 0.09, so a high one doesn't show that the real capture is slow."], "members": [{"member": "N_O", "note": "Its own record has further notes. In N_O(+3), N has left its site."}, {"member": "N_O–N_O", "note": "It lies on site 2 of O's 4 kinds (2 Hf and 1 Zr at a mean 2.11 Å in the crystal) and site 3 of O's 4 kinds (2 Hf and 2 Zr at a mean 2.19 Å in the crystal). Its own record has further notes. In N_O–N_O(+3), N has left its site. In N_O–N_O(+2), N has left its site. r²SCAN's rests on an extended curve.", "r²SCAN": 0.0}, {"member": "Mg_Hf–N_O", "note": "It lies on site 2 of O's 4 kinds (2 Hf and 1 Zr at a mean 2.11 Å in the crystal). Its own record has further notes. In Mg_Hf–N_O(+3), N has left its site. In Mg_Hf–N_O(+2), N has left its site.", "HSE06": 0.0, "DD-r²SCAN": 0.0, "HISS": 0.0, "r²SCAN": 0.09}, {"member": "Al_Hf–N_O", "note": "It lies on site 2 of O's 4 kinds (2 Hf and 1 Zr at a mean 2.11 Å in the crystal). +2 is never the stable charge. Its own record has further notes. In Al_Hf–N_O(+2), N has left its site.", "HSE06": 0.06, "r²SCAN": 0.0}, {"member": "Al_Zr–N_O", "note": "It lies on site 1 of O's 4 kinds (1 Hf and 2 Zr at a mean 2.11 Å in the crystal). +2 is never the stable charge. Its own record has further notes. In Al_Zr–N_O(+2), N has left its site.", "HSE06": 0.05, "r²SCAN": 0.01}, {"member": "N_O–Sc_Hf", "note": "It lies on site 2 of O's 4 kinds (2 Hf and 1 Zr at a mean 2.11 Å in the crystal). Its own record has further notes. In N_O–Sc_Hf(+3), N has left its site. In N_O–Sc_Hf(+2), N has left its site. r²SCAN's rests on an extended curve.", "HSE06": 0.01, "DD-r²SCAN": 0.05, "HISS": 0.07, "r²SCAN": 0.04}, {"member": "N_O–Y_Zr", "note": "It lies on site 1 of O's 4 kinds (1 Hf and 2 Zr at a mean 2.11 Å in the crystal). Its own record has further notes. In N_O–Y_Zr(+3), N has left its site. In N_O–Y_Zr(+2), N has left its site. DD-r²SCAN's and r²SCAN's rest on an extended curve.", "HSE06": 0.0, "DD-r²SCAN": 0.02, "HISS": 0.03, "r²SCAN": 0.07}, {"member": "La_Hf–N_O", "note": "It lies on site 4 of O's 4 kinds (2 Hf and 2 Zr at a mean 2.19 Å in the crystal). +3 is never the stable charge. Its own record has further notes. In La_Hf–N_O(+3), N has left its site. In La_Hf–N_O(+2), N has left its site. DD-r²SCAN's rests on an extended curve.", "HSE06": 0.0, "DD-r²SCAN": 0.01, "HISS": 0.01, "r²SCAN": 0.09}, {"member": "La_Zr–N_O", "note": "It lies on site 3 of O's 4 kinds (2 Hf and 2 Zr at a mean 2.19 Å in the crystal). +3 is never the stable charge. Its own record has further notes. In La_Zr–N_O(+3), N has left its site. In La_Zr–N_O(+2), N has left its site. DD-r²SCAN's and r²SCAN's rest on an extended curve.", "HSE06": 0.0, "DD-r²SCAN": 0.01, "HISS": 0.02, "r²SCAN": 0.09}, {"member": "N_O–W_Hf", "note": "It lies on site 2 of O's 4 kinds (2 Hf and 1 Zr at a mean 2.11 Å in the crystal). +2 is never the stable charge. Its own record has further notes. In N_O–W_Hf(+3), N has left its site."}]}]}